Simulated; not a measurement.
{"property": "core-level binding energies and their shifts (XPS)", "surface": "α-cristobalite SiO₂(101) with 4.9 single silanols per nm²", "species": "What this step leaves on the surface.", "step": "Oxidant's insertion, on α-cristobalite SiO₂(101) with 4.9 single silanols per nm²: first Zr(NMe₂)₄ binds at O–H and loses NMe₂ as HNMe₂; and in this step O₃ enters a C–H bond of the grafted group's NMe₂", "equation": "O–Zr(NMe₂)₃* + O₃ → O–Zr(NMe₂)₂(NMeCH₂–OOOH)*", "notation": "A star marks what is bound to the surface. The atoms before a grafted atom count the surface's hydrogens that its ligands have taken, and it may be bonded to more. NMe₂ is dimethylamido.", "molecules": ["Zr(NMe₂)₄, tetrakis(dimethylamido)zirconium (TDMAZ)", "O₃, ozone"], "structure_from": "r²SCAN+rVV10 in our DFT code relaxed it, after a search with a learned potential. Nothing here shows that the step occurs, and the product may have lower forms.", "series": ["Core levels after a step on several surfaces: first Zr(NMe₂)₄ binds at X–H and loses NMe₂ as HNMe₂; and in this step O₃ enters a C–H bond of the grafted group's NMe₂, changing the surface", "Core levels after a step on α-cristobalite SiO₂(101) with 4.9 single silanols per nm²: first M(NMe₂)₄ binds at O–H and loses NMe₂ as HNMe₂; and in this step O₃ enters a C–H bond of the grafted group's NMe₂, changing the central atom M", "Core levels after a step on α-cristobalite SiO₂(101) with 4.9 single silanols per nm²: first ZrL₄ binds at O–H and loses L as HL; and in this step O₃ enters a C–H bond of the grafted group's L, changing the ligand L", "Core levels after a step on α-cristobalite SiO₂(101) with 4.9 single silanols per nm²: first a precursor of Zr binds at O–H and loses NMe₂ as HNMe₂; and in this step O₃ enters a C–H bond of the grafted group's NMe₂, changing the rest of the precursor"], "slab": "The slab was cut from the bulk crystal, with two sheets of tetrahedra. Its lowest layers are held at the bulk's places, and their cut bonds are capped with H. Its top was annealed with the learned potential PET-MAD-S 1.6, and r²SCAN+rVV10 then chose among several forms. Here its cell has 67 O, 32 Si, 33 H, Zr, 6 C and 3 N in all, on 1.63 nm², which makes 0.61 of the added species per nm².", "definition": "A binding energy is the energy that takes one electron out of that atom's core shell, with the other electrons relaxed and the nuclei held, as in the main line of an X-ray photoelectron spectrum (XPS). It counts from the clean face's vacuum level, with the substrate's own lines held where they are on the clean face, as spectra are aligned in practice. A measured spectrum counts from the sample's Fermi level, and so lies several eV lower, so it's the distances between the lines here, the substrate's included, that compare with one. A shift is this line less the other, so that a positive one is a higher binding energy. Its initial-state part is the change in the depth of the shell's Kohn–Sham level without a hole, and its final-state part is the rest, which is negative where the hole is better screened. Satellites, multiplets and vibrations are left out.", "method": "Plane-wave PAW DFT in VASP 6.6.1, in r²SCAN, HSE06 and PBEsol, all on that one structure, with a cutoff of 450 eV, real-space projectors, Gaussian smearing of 0.05 eV, the Γ point, and the Coulomb kernel cut off across the vacuum. The PAW files are O, Si_GW, H, Zr_sv, C and N_GW. Each energy is the difference of two self-consistent total energies, with and without the hole (ΔSCF). The hole is spherical and has no spin, and the rest of the core is frozen. The runs have no spin. The electron leaves the slab. Our own classical correction turns the thin slab, with a hole in every cell, into a thick solid with one hole. It treats the hole as a charge in a layered dielectric (after Komsa and Pasquarello, Phys. Rev. Lett. 110, 095505, 2013), whose permittivity is the slab's own answer to a field in r²SCAN. With a hole the bands' fillings are held, with few or no empty bands, so VASP's warnings of too few bands and of their order are expected. The energy is minimised until a step gains under 3 meV, or for at most 16 steps (twice, if those still gain over 30), in PBEsol from the ground state's orbitals, and then in each other functional from the last one's. That aims at the state which grows out of the ground state, though where the hole pulls an empty level down, electrons can drift into it. Charges are Bader's, from critic2, and count the hole's own. They're only a rough guide to a shift, since a hole makes its atom's basin swell, and the border between two atoms of one element moves easily. So a species' gain of Bader electrons overstates what the hole draws from the slab, most of all where its atom is bonded to the surface. A bond here is a distance within about 0.4 Å of the sum of two covalent radii.", "scale": "The calculation gives only differences, so each functional is made to match one measured line of each element, which no shift depends on: Zr 3d5/2 at 178.8 eV from the Fermi level in zirconium (as given by the X-Ray Data Booklet), with HSE06 made to match r²SCAN on ZrCl4 gas instead; O 1s at 539.9 eV in H2O gas (as given by Ozaki et al., 2016); N 1s at 405.52 eV in NH3 gas (as given by Jana and Herbert, 2023); C 1s at 290.84 eV in CH4 gas (as given by Wang and Chong, 2025); Si 2p3/2 at 107.1 eV in SiH4 gas (our estimate from the 107.3 eV that Ozaki et al., 2016 give for Si 2p, which we take for the doublet's centre). ", "known_errors": "Our lab check was on OH, water and small molecules on oxides, half of them on TiO₂. r²SCAN missed 14 measured shifts between two lines of one element in one sample by 0.30 eV on average, or 11% of their mean size (HSE06 by 0.31 eV and PBEsol by 0.29 eV), and by 1.1 at most, and had the right sign in 14 of the 14 of 0.2 eV or more. It missed 4 distances between lines of unlike elements by 0.34 eV on average, or 0.16% (HSE06 by 0.26 eV and PBEsol by 0.53 eV), and by 0.5 at most. That met our own marks. It had no case like this one, with such a species on this sort of substrate, so these values' errors may be larger. A transition metal's own line in a compound is less sure: r²SCAN missed 6 measured shifts of Ti, Cr, Fe and Co between gases by 0.45 eV on average, or 18% (HSE06 by 0.30 eV). The scale of Zr is set in a metallic crystal, and carries over to other materials less well. On such scales r²SCAN's binding energies of gases were off from measurements by -0.1 to +0.1 eV for Sn, -1.2 to -0.3 eV for Ti, -1.1 to -0.3 eV for Cr, +0.3 to +0.4 eV for Fe and +0.2 to +0.9 eV for Co (at most 0.3%), and no other element was tested. A distance between such a line and another element's has that error too, and shifts between like compounds should be surer. On the molecules by which we chose the PAW files, r²SCAN's shifts differed on average from those of all-electron PySCF, whose whole core relaxes, by 0.05 eV for Zr (2%; 4 molecules; 0.05 eV in the final-state part alone), 0.03 eV for O (2%; 8 molecules; 0.05 eV in the final-state part alone), 0.04 eV for N (1%; 8 molecules; 0.02 eV in the final-state part alone), 0.05 eV for C (1%; 10 molecules; 0.03 eV in the final-state part alone) and 0.18 eV for Si (7%; 6 molecules; 0.11 eV in the final-state part alone). In tests on a few insulators and semiconductors, a line moved by 0.03 eV on average and 0.16 at most with the holes twice as far apart, at the same coverage (21 holes, in PBEsol); by 0.03 eV on average and 0.10 at most with a thicker slab (9 holes, in PBEsol); by 0.01 eV on average and 0.08 at most with a finer k-mesh (15 holes, in PBEsol); by 0.03 eV on average and 0.13 at most with a cutoff of 600 eV and exact projectors (9 holes, in r²SCAN). Between our thin slabs of one compound, the distance of the substrate's own lines from each other varies by up to about 0.4 eV (0.7 in SrTiO₃). No shift of a surface species from a free molecule was checked against measurements, and such a one also has the error of the face's vacuum level. The lines are for this coverage, and include the field of the species in the other cells. In three PBEsol tests outside metals, a quarter of the coverage moved a line by 0.14 to 0.37 eV, or 14 to 27% of the species' change to the vacuum level. A line also depends on its structure: bonds 0.02 Å shorter moved one molecule's Hf 4f by 0.22 eV.", "doubts_on_the_structure": ["Each line's atom is described by its bonds in the structure that was used."], "substrate": {"about": "Its own lines are of a hole on one atom near the clean slab's middle, which is only 4 Å under its outermost atoms, moved by their initial-state shifts to the mean of that element's atoms there.", "binding_energy_eV": {"Si 2p3/2": {"r²SCAN": 108.64, "HSE06": 108.69, "PBEsol": 108.4}, "O 1s": {"r²SCAN": 537.97, "HSE06": 537.95, "PBEsol": 537.94}}, "electronic_permittivity_in_the_slab's_middle_in_r²SCAN": 2.2, "change_of_the_vacuum_level_from_the_clean_face's_in_r²SCAN_eV": -0.44}, "lines": [{"line": "Zr 3d5/2", "atom": "Zr1", "which_is": "Zr in C6H18N3O3Zr, bonded to 3 N, and to 2 O of the surface", "atoms_like_it_with_itself": 1, "bond_lengths_ang": {"N": [2.04, 2.1, 2.13], "surface O": [2.0, 2.47]}, "height_over_the_clean_face's_outermost_heavy_atom_ang": 1.3, "binding_energy_eV": {"r²SCAN": 186.45, "HSE06": 186.47, "PBEsol": 186.12}, "shifts": [{"from": "free Zr(NMe2)4's Zr bonded to 4 N", "eV": {"r²SCAN": 1.23, "HSE06": 1.25, "PBEsol": 1.19}, "initial-state_part_in_r²SCAN_eV": 1.64, "final-state_part_in_r²SCAN_eV": -0.41}], "in_r²SCAN": {"bader_charge_without_and_with_the_hole_e": [2.48, 2.42], "species'_gain_of_bader_electrons_with_the_hole": 0.24, "correction_for_the_hole's_images_already_included_eV": 2.25}}, {"line": "O 1s", "atom": "O2", "which_is": "O in C6H18N3O3Zr, bonded to O and C", "atoms_like_it_with_itself": 1, "bond_lengths_ang": {"O": [1.47], "C": [1.49]}, "hydrogen_bonds": ["accepted from O, 1.70 Å from the H"], "height_over_the_clean_face's_outermost_heavy_atom_ang": 1.9, "doubt": "Its energy was slow to settle, probably as electrons drifted into a level that the hole pulls down. So every functional's value may include some or all of that transfer, and a measured line may be split, or lie higher. ", "binding_energy_eV": {"r²SCAN": 538.8, "HSE06": 539.02, "PBEsol": 538.89}, "shifts": [{"from": "the substrate's own line", "eV": {"r²SCAN": 0.83, "HSE06": 1.07, "PBEsol": 0.95}, "initial-state_part_in_r²SCAN_eV": 1.83, "final-state_part_in_r²SCAN_eV": -1.0}, {"from": "free O3's O bonded to O", "eV": {"r²SCAN": -2.95, "HSE06": -2.73, "PBEsol": -2.88}, "initial-state_part_in_r²SCAN_eV": -0.76, "final-state_part_in_r²SCAN_eV": -2.19}], "in_r²SCAN": {"bader_charge_without_and_with_the_hole_e": [-0.58, -0.36], "species'_gain_of_bader_electrons_with_the_hole": 0.13, "correction_for_the_hole's_images_already_included_eV": 2.26}}, {"line": "N 1s", "atom": "N3", "which_is": "N in C6H18N3O3Zr, bonded to 2 C and Zr", "atoms_like_it_with_itself": 3, "bond_lengths_ang": {"C": [1.4, 1.46], "Zr": [2.1]}, "height_over_the_clean_face's_outermost_heavy_atom_ang": 2.5, "binding_energy_eV": {"r²SCAN": 403.34, "HSE06": 403.38, "PBEsol": 403.49}, "shifts": [{"from": "free Zr(NMe2)4's N bonded to 2 C and Zr", "eV": {"r²SCAN": 0.5, "HSE06": 0.51, "PBEsol": 0.47}, "initial-state_part_in_r²SCAN_eV": 0.93, "final-state_part_in_r²SCAN_eV": -0.43}], "in_r²SCAN": {"bader_charge_without_and_with_the_hole_e": [-1.34, -1.22], "species'_gain_of_bader_electrons_with_the_hole": 0.13, "range_of_the_like_atoms'_initial-state_shifts_from_this_one_eV": [-0.11, 0.09], "correction_for_the_hole's_images_already_included_eV": 2.28}}, {"line": "C 1s", "atom": "C4", "which_is": "C in C6H18N3O3Zr, bonded to 3 H and N", "atoms_like_it_with_itself": 5, "bond_lengths_ang": {"H": [1.09, 1.1, 1.1], "N": [1.47]}, "height_over_the_clean_face's_outermost_heavy_atom_ang": 2.9, "binding_energy_eV": {"r²SCAN": 290.87, "HSE06": 290.89, "PBEsol": 290.83}, "shifts": [{"from": "free Zr(NMe2)4's C bonded to 3 H and N (the mean of 8 such atoms, at 290.89 eV in r²SCAN, which lie from 290.81 to 290.98)", "eV": {"r²SCAN": -0.02, "HSE06": -0.03, "PBEsol": -0.04}, "initial-state_part_in_r²SCAN_eV": 0.53, "final-state_part_in_r²SCAN_eV": -0.55}], "in_r²SCAN": {"bader_charge_without_and_with_the_hole_e": [0.33, -0.78], "species'_gain_of_bader_electrons_with_the_hole": 0.1, "range_of_the_like_atoms'_initial-state_shifts_from_this_one_eV": [-0.1, 0.04], "correction_for_the_hole's_images_already_included_eV": 2.31}}, {"line": "O 1s", "atom": "O5", "which_is": "O in C6H18N3O3Zr, bonded to 2 O", "atoms_like_it_with_itself": 1, "bond_lengths_ang": {"O": [1.4, 1.47]}, "hydrogen_bonds": ["accepted from O, 1.93 Å from the H"], "height_over_the_clean_face's_outermost_heavy_atom_ang": 2.0, "doubt": "Its energy was slow to settle, probably as electrons drifted into a level that the hole pulls down. So every functional's value may include some or all of that transfer, and a measured line may be split, or lie higher. ", "binding_energy_eV": {"r²SCAN": 540.5, "HSE06": 540.83, "PBEsol": 540.71}, "shifts": [{"from": "the substrate's own line", "eV": {"r²SCAN": 2.53, "HSE06": 2.88, "PBEsol": 2.77}, "initial-state_part_in_r²SCAN_eV": 3.31, "final-state_part_in_r²SCAN_eV": -0.78}, {"from": "free O3's O bonded to 2 O", "eV": {"r²SCAN": -6.8, "HSE06": -6.69, "PBEsol": -6.54}, "initial-state_part_in_r²SCAN_eV": -4.28, "final-state_part_in_r²SCAN_eV": -2.52}], "in_r²SCAN": {"bader_charge_without_and_with_the_hole_e": [-0.1, -0.03], "species'_gain_of_bader_electrons_with_the_hole": 0.12, "correction_for_the_hole's_images_already_included_eV": 2.26}}, {"line": "O 1s", "atom": "O6", "which_is": "O in C6H18N3O3Zr, bonded to H and O", "atoms_like_it_with_itself": 1, "bond_lengths_ang": {"H": [0.98], "O": [1.4]}, "hydrogen_bonds": ["donated to O, 1.77 Å from the H"], "height_over_the_clean_face's_outermost_heavy_atom_ang": 2.5, "doubt": "Its energy was slow to settle, probably as electrons drifted into a level that the hole pulls down. So every functional's value may include some or all of that transfer, and a measured line may be split, or lie higher. ", "binding_energy_eV": {"r²SCAN": 539.25, "HSE06": 539.48, "PBEsol": 539.23}, "shifts": [{"from": "the substrate's own line", "eV": {"r²SCAN": 1.28, "HSE06": 1.53, "PBEsol": 1.29}, "initial-state_part_in_r²SCAN_eV": 1.56, "final-state_part_in_r²SCAN_eV": -0.28}, {"from": "free O3's O bonded to O", "eV": {"r²SCAN": -2.5, "HSE06": -2.27, "PBEsol": -2.55}, "initial-state_part_in_r²SCAN_eV": -1.02, "final-state_part_in_r²SCAN_eV": -1.48}], "in_r²SCAN": {"bader_charge_without_and_with_the_hole_e": [-0.6, -0.39], "species'_gain_of_bader_electrons_with_the_hole": 0.12, "correction_for_the_hole's_images_already_included_eV": 2.25}}, {"line": "C 1s", "atom": "C7", "which_is": "C in C6H18N3O3Zr, bonded to 2 H, N and O", "atoms_like_it_with_itself": 1, "bond_lengths_ang": {"H": [1.1, 1.1], "N": [1.4], "O": [1.49]}, "height_over_the_clean_face's_outermost_heavy_atom_ang": 2.9, "binding_energy_eV": {"r²SCAN": 292.63, "HSE06": 292.78, "PBEsol": 292.52}, "shifts": [{"from": "free Zr(NMe2)4's C bonded to 3 H and N (the mean of 8 such atoms, at 290.89 eV in r²SCAN, which lie from 290.81 to 290.98)", "eV": {"r²SCAN": 1.73, "HSE06": 1.86, "PBEsol": 1.66}, "initial-state_part_in_r²SCAN_eV": 2.47, "final-state_part_in_r²SCAN_eV": -0.74}], "in_r²SCAN": {"bader_charge_without_and_with_the_hole_e": [0.8, -0.29], "species'_gain_of_bader_electrons_with_the_hole": 0.11, "correction_for_the_hole's_images_already_included_eV": 2.3}}, {"line": "O 1s", "atom": "O8", "which_is": "surface O bonded to H and Si, and to Zr of the species", "atoms_like_it_with_itself": 1, "bond_lengths_ang": {"H": [0.99], "Si": [1.64], "species Zr": [2.47]}, "hydrogen_bonds": ["donated to O, 1.70 Å from the H"], "height_over_the_clean_face's_outermost_heavy_atom_ang": 0.1, "binding_energy_eV": {"r²SCAN": 538.5, "HSE06": 538.53, "PBEsol": 538.41}, "shifts": [{"from": "the substrate's own line", "eV": {"r²SCAN": 0.53, "HSE06": 0.58, "PBEsol": 0.46}, "initial-state_part_in_r²SCAN_eV": 0.59, "final-state_part_in_r²SCAN_eV": -0.06}], "in_r²SCAN": {"bader_charge_without_and_with_the_hole_e": [-1.49, -0.91], "correction_for_the_hole's_images_already_included_eV": 2.12}}, {"line": "O 1s", "atom": "O9", "which_is": "surface O bonded to Si, and to Zr of the species", "atoms_like_it_with_itself": 1, "bond_lengths_ang": {"Si": [1.6], "species Zr": [2.0]}, "height_over_the_clean_face's_outermost_heavy_atom_ang": -0.4, "binding_energy_eV": {"r²SCAN": 536.35, "HSE06": 536.34, "PBEsol": 536.38}, "shifts": [{"from": "the substrate's own line", "eV": {"r²SCAN": -1.62, "HSE06": -1.61, "PBEsol": -1.56}, "initial-state_part_in_r²SCAN_eV": -0.87, "final-state_part_in_r²SCAN_eV": -0.75}], "in_r²SCAN": {"bader_charge_without_and_with_the_hole_e": [-1.49, -0.85], "correction_for_the_hole's_images_already_included_eV": 2.11}}], "agreement_of_the_functionals": {"shifts_whose_sign_they_agree_on": 11, "shifts_whose_sign_they_disagree_on": 0, "other_shifts_within_0.1_eV_of_zero_in_one_or_more": 1, "their_mean_span": "0.17 eV, or 9% of the shifts' mean size"}, "clean_face's_top_atoms'_binding_energies_in_r²SCAN_eV": ["O bonded to H and Si, 0.3 Å deep: 538.52", "O bonded to 2 Si, 1.3 Å deep: 538.13", "O bonded to 2 Si, 1.9 Å deep: 538.04", "O bonded to 2 Si, 2.9 Å deep: 537.98"], "structure": {"about": "In Å, with z along the outward normal. The atoms with lines are numbered, and the rest of the species and the slab's nearest atoms follow.", "cell_ang": [[12.857, 0.0, 0.0], [-2.052, 12.692, 0.0], [0.0, 0.0, 23.0]], "atoms": ["Zr1 0.00 0.00 0.00", "O2 3.52 -1.39 0.52", "N3 1.18 -1.28 1.17", "C4 -0.23 2.67 1.60", "O5 3.74 -2.83 0.61", "O6 5.02 -3.03 1.15", "C7 2.51 -1.01 1.54", "O8 2.13 -0.04 -1.26", "O9 -0.91 -0.48 -1.72", "C 0.75 -2.66 1.39", "H 2.70 0.06 1.62", "H 2.83 -1.52 2.46", "H 5.57 -3.06 0.33", "H -0.33 -2.73 1.21", "H 0.94 -2.97 2.42", "H 1.24 -3.36 0.71", "N 0.33 2.07 0.39", "C 1.49 2.86 -0.04", "H -1.13 2.15 1.92", "H -0.48 3.73 1.43", "H 0.49 2.65 2.43", "H 1.84 2.56 -1.02", "H 1.22 3.92 -0.11", "H 2.32 2.78 0.67", "C -3.04 -0.04 0.56", "N -1.70 -0.21 1.11", "C -1.75 -0.49 2.53", "H -3.00 0.15 -0.51", "H -3.65 -0.94 0.73", "H -3.55 0.80 1.04", "H -0.75 -0.63 2.94", "H -2.23 0.34 3.08", "H -2.34 -1.39 2.74", "H 2.73 -0.67 -0.81", "Si -1.23 -1.13 -3.14", "Si 2.52 0.55 -2.74", "H -0.85 2.63 -0.68", "O 6.13 -3.45 -1.31", "H 3.10 -3.52 -1.08", "H 6.18 -4.42 -1.35", "O 1.20 1.39 -3.14", "O -0.74 -0.08 -4.28", "O 2.32 -3.66 -1.63", "O -0.43 -2.53 -3.30", "O 3.80 1.52 -2.65", "O 2.77 -0.64 -3.80", "O -1.57 3.05 -1.26", "O -2.79 -1.51 -3.39", "H -3.80 2.70 -1.32", "O 0.07 4.67 -2.65", "O -4.15 0.68 -3.23", "Si 6.30 -2.68 -2.74", "Si 0.00 1.36 -4.23", "O -4.71 2.73 -1.64", "O 2.58 4.87 -3.36", "Si -4.26 -0.89 -3.62", "Si -1.23 3.69 -2.69"]}, "run_times": ["the ground state of a slab in VASP, in PBEsol and then r²SCAN and then HSE06, with its answer to a field (142 atoms): 1,919 s on 16 vCPUs (AMD EPYC).", "a core hole of a slab in VASP, in PBEsol and then r²SCAN and then HSE06, 9 runs (142 atoms): 818 to 1,520 s each on 16 vCPUs (AMD EPYC, Intel Xeon)."]}